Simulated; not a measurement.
{"formula": "Sc2HgTl", "space_group": "Fm-3m", "property": "magnetic ground state among collinear orders", "method": {"name": "r²SCAN", "program": "dft", "known_error": "On metals with no moment on V to Ni or in an f shell in our tests, it told rightly whether a magnet has a net moment or is an antiferromagnet in 4 of 7, gave moments to 7 of 18 that have no magnetic order, and made weak magnets' moments several times too large. Its competing phases and elements may have used any of our builds. Put on one zero, their energies agreed within 0.13 meV per atom in nine of ten, but about one magnetic run in fifty ended in another state."}, "notes": ["The moments are spins alone, and a site's is that within a sphere whose radius is about 0.4 of its atom's shortest bond.", "The values with spin–orbit coupling rest on a further run, with no atom moved and the spins started along c. All the others leave it out.", "The polarisation is averaged over about 0.1 eV."], "caution": "Some of these results are doubtful; see the notes after them.", "values": {"magnetic_order": "ferromagnetic", "kind_of_order_is_decided_in_this_method": true, "net_moment_μB_per_formula_unit": 0.87, "magnetisation_T": 0.11, "site_moments_μB": {"Sc": 0.3}, "spin_polarisation_at_fermi_level_percent": 5, "with_spin_orbit": {"sizes_of_spin_moments_μB": {"Sc": 0.28}, "net_spin_moment_μB_per_formula_unit": 0.82}, "without_it_on_the_same_k_points": {"sizes_of_spin_moments_μB": {"Sc": 0.3}, "net_spin_moment_μB_per_formula_unit": 0.86}, "list_of_orders": [{"order": "parallel spins", "energy_meV_per_magnetic_atom": 0}, {"order": "spins opposed in 1/3 of the Sc–Sc pairs at 3.54 Å and 2/3 at 5.00 Å (0.2 μB on Sc)", "energy_meV_per_magnetic_atom": 12.1}, {"order": "spins opposed in 1/3 of the Sc–Sc pairs at 3.54 Å and half at 5.00 Å (0.2 μB on Sc)", "energy_meV_per_magnetic_atom": 16.6}, {"order": "no moments", "energy_meV_per_magnetic_atom": 18.5}]}, "structure": {"cell": {"a": 7.077}, "sites": [["Sc", "8c", 0.25, 0.25, 0.25], ["Hg", "4a", 0, 0, 0], ["Tl", "4b", 0.5, 0.5, 0.5]], "relaxed_in": "r²SCAN", "starting_structure": "a calculated one from the Materials Project"}, "ground_state": {"method": "r²SCAN", "program": "dft", "energy_above_hull_meV_per_atom": 2}, "notes_on_the_results": {"notes": ["By their coarse meshes of k-points, the list's energies can be several meV off.", "DFT often gives a metal weak moments that the real one lacks, so this one's may not be real.", "This is the lowest state found from eight collinear starts. The list's distances and energies, per Sc, are from rougher runs with fewer k-points, on the structure relaxed from parallel spins. With the two compared states relaxed and with the full k-points, the best other state lies 8.5 meV per Sc higher.", "Spin–orbit coupling takes the ground state's density of states at the Fermi level from 0.53 to 0.64 per eV per atom."]}}